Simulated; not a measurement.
{"material": "amorphous SiO₂/largely crystalline HfO₂ with an oxide layer of 75% Zr and 25% Lu", "family": "dipole layers between amorphous silica and largely crystalline hafnia", "design": {"dopant": "Zr", "codopant": "Lu", "share": 25}, "added_cations_1e14_per_cm2": {"Lu": 1.81, "Zr": 5.44}, "method": "Learned potentials made this structure. NEP89 quenched the two films, and PET-MAD relaxed them, and then, with every mass set to 25 u, melted the middle of the stack at 5000 K, held it at 3200 K for 4.5 ps, cooled it to 1400 K in 9 ps and then to 100 K, and relaxed it. r²SCAN at 500 eV (PAW, Γ point, dipole correction) then relaxed it for up to 12 steps, towards 0.12 eV/Å. Atoms tagged 0 stayed where the potentials put them, and those tagged 2 moved as one body. The undoped stacks' and crystalline oxides' values were calculated beforehand in the DFT code, with the same PAW files. A threshold shift is the vacuum step of a blank, which is the same stack with a layer of HfO₂, less this stack's.", "check_against_measurements": "This method missed its check: for six elements, differences between mean shifts were 0.32 V off, where 0.25 was allowed and predicting no change gives 0.44. That supports a large change's direction, and not its size. The other quantities are unchecked. No measured shift was compared for Lu. No measured shift was compared for Zr.", "limits": "There is no silicon channel, gate metal or fixed charge, and the layer was put at the interface by hand. The potentials have no explicit long-range electrostatics. PET-MAD's energies favour large dipoles more than r²SCAN's do, so it probably exaggerates differences between layers. The slab's free faces can set its gap. The melt's height is fixed by an assumed volume for each oxide, which the added thickness mostly repeats.", "note": "This is one small glass. Its step scatters from glass to glass by 0.6 to 1.2 V, depending on the layer, so only the mean of many is a prediction. A state's shares are as the DFT code divides it among the atoms, and another division would give other shares.", "zero_of_the_shifts": "The blank only adds HfO₂ to HfO₂, which should shift nothing, yet its vacuum step lies 0.26 ± 0.05 V from that of the stack with no layer, for an unknown cause. So the zero of these shifts is unsure by about that much, and those from the blank were mostly more negative than the measured ones. This layer's mean shift is negative from the blank and positive from the stack with no layer, so the calculation doesn't show which way it moves a threshold.", "threshold_shift_of_all_cells_V": {"mean": -0.093, "standard_error": 0.061, "cells": 127, "mean_from_the_stack_with_no_layer": 0.165}, "r2SCAN": {"vacuum_step_hafnia_less_silica_eV": 0.146, "slab_gap_eV": 2.593, "highest_filled_state_shares": {"O": 0.96, "Si": 0.0, "Hf": 0.04, "Zr": 0.0, "Lu": 0.0}, "lowest_empty_state_shares": {"O": 0.47, "Si": 0.52, "Hf": 0.0, "Zr": 0.0, "Lu": 0.01}, "threshold_shift_V": -1.144, "largest_force_left_eV_per_angstrom": 0.093, "dopants": {"Lu": {"effective_coordination_number": 5.57, "oxygen_bond_angstrom": 2.233, "share_of_its_oxygens_on_Si": 0.42, "share_of_its_oxygens_on_Hf": 0.75}, "Zr": {"effective_coordination_number": 5.37, "oxygen_bond_angstrom": 2.069, "share_of_its_oxygens_on_Si": 0.3, "share_of_its_oxygens_on_Hf": 0.57}}, "Si_O_Si_bridges": 41, "oxygens_on_one_Si": 13, "O_O_bonds": 0}, "structure_from_the_learned_potentials": {"cell_angstrom": [10.5, 10.5, 29.0], "elements": "O O Si Si Si Si O Si O O O Si O O O O O O O O Si Si Si Si O O O O O O O Si O O O O O O Si O Si O O O Si Si Si Si O O Si Si Si O O O Si O O O O O O Si Si Si O O O O O O Hf O O O Hf O Hf O O Hf Hf O Hf O O O O Hf O Hf Hf O O O O O O O O O O O O O O O O Hf O O Hf Hf O Hf O O O O Hf Hf Hf O Hf Hf Hf Hf O O O O O O Hf O O O O Hf Hf O O Hf O O O Zr O O Zr O Zr Lu O Zr Lu O O O Zr Zr O O O O O", "tags": "01000011111001110101001001000010001001101101101111101111101100010011000011211122222122212221112211222121211111121222211212121221121122211211212111111111111111111111111", "positions_angstrom": [[1.488, 1.186, 6.88], [3.921, 0.748, 10.44], [5.208, 3.607, 6.224], [2.001, 6.512, 8.445], [0.108, 1.765, 7.575], [2.524, 10.424, 6.654], [1.688, 3.103, 11.086], [9.57, 0.176, 12.172], [2.985, 0.19, 13.468], [2.717, 8.171, 14.413], [6.865, 2.025, 15.141], [10.142, 4.735, 7.875], [2.964, 9.984, 8.173], [7.868, 7.633, 10.06], [4.568, 8.81, 12.488], [4.4, 3.067, 18.686], [0.076, 7.246, 5.081], [0.672, 0.865, 14.917], [6.92, 10.474, 6.093], [8.499, 6.651, 14.312], [5.449, 0.636, 6.427], [6.545, 5.991, 6.366], [4.48, 5.455, 11.425], [3.738, 6.014, 6.089], [5.057, 3.62, 7.841], [6.801, 4.002, 9.931], [7.717, 6.801, 5.61], [5.443, 2.107, 5.747], [2.614, 6.814, 5.257], [1.752, 9.341, 5.723], [2.033, 7.143, 9.898], [5.653, 4.68, 8.904], [9.348, 0.839, 7.065], [1.266, 7.563, 7.449], [6.389, 9.705, 10.708], [9.539, 5.99, 7.054], [3.376, 6.123, 7.674], [4.748, 4.228, 12.428], [8.349, 4.266, 10.384], [9.103, 8.836, 6.196], [6.102, 9.242, 12.313], [0.206, 1.836, 9.176], [10.342, 3.314, 7.094], [9.392, 3.216, 11.059], [5.822, 0.987, 14.348], [9.23, 7.217, 6.01], [3.075, 9.096, 13.123], [10.113, 10.128, 14.895], [7.199, 8.044, 12.516], [9.058, 4.646, 9.027], [0.329, 2.372, 10.73], [4.172, 0.146, 9.052], [1.844, 7.038, 11.518], [6.425, 10.214, 13.576], [5.776, 6.415, 11.289], [2.033, 8.591, 11.978], [7.292, 6.891, 11.376], [7.96, 9.428, 8.29], [0.356, 1.005, 11.63], [8.957, 9.965, 10.822], [6.523, 4.466, 5.798], [3.907, 4.44, 5.661], [3.986, 0.092, 5.907], [7.815, 9.255, 9.921], [1.427, 7.761, 5.832], [8.323, 10.082, 6.863], [4.805, 0.767, 15.596], [3.168, 6.192, 11.968], [5.176, 6.732, 5.899], [1.083, 5.178, 8.485], [6.45, 5.825, 8.017], [5.37, 0.556, 8.046], [9.249, 4.252, 18.187], [7.195, 2.864, 18.271], [7.596, 4.223, 22.097], [2.558, 5.542, 15.719], [2.631, 1.106, 15.462], [7.538, 8.672, 16.555], [7.596, 8.004, 23.476], [0.601, 6.758, 21.894], [4.096, 4.229, 22.106], [5.847, 5.34, 22.38], [4.094, 8.007, 23.482], [6.109, 7.899, 19.349], [5.846, 0.096, 22.389], [0.596, 4.228, 22.106], [9.346, 1.458, 23.869], [9.639, 3.311, 16.338], [2.345, 1.463, 23.876], [4.096, 2.759, 23.5], [5.846, 1.46, 23.866], [2.522, 4.22, 18.676], [7.729, 6.736, 19.694], [0.733, 4.627, 17.837], [2.346, 9.156, 23.913], [2.346, 3.908, 23.919], [2.527, 2.808, 14.271], [3.747, 8.469, 18.953], [9.342, 3.904, 23.918], [0.599, 9.482, 22.096], [4.088, 1.51, 21.913], [8.903, 8.177, 18.963], [2.344, 6.713, 23.86], [4.041, 5.566, 18.109], [7.594, 1.506, 21.911], [7.942, 3.969, 13.776], [8.652, 1.246, 12.941], [7.411, 0.181, 18.216], [5.944, 5.57, 20.293], [5.595, 2.24, 17.245], [9.542, 2.608, 19.334], [4.084, 6.758, 21.896], [7.688, 1.472, 19.75], [0.598, 8.006, 23.481], [5.848, 9.151, 23.908], [2.346, 0.101, 22.394], [7.596, 9.478, 22.09], [9.267, 0.3, 20.324], [7.91, 5.794, 17.583], [4.094, 9.483, 22.096], [2.065, 9.278, 18.299], [0.596, 2.758, 23.501], [3.946, 1.452, 19.806], [9.347, 6.708, 23.848], [0.5, 1.315, 19.802], [9.346, 5.339, 22.38], [2.346, 5.346, 22.385], [4.353, 6.71, 19.785], [5.838, 0.773, 20.329], [5.849, 3.905, 23.919], [0.254, 5.832, 15.079], [2.323, 0.119, 20.105], [5.844, 6.711, 23.847], [0.598, 1.51, 21.914], [7.596, 2.756, 23.497], [2.103, 2.632, 19.811], [9.09, 5.258, 20.007], [9.345, 9.149, 23.906], [0.329, 10.483, 18.263], [9.0, 9.585, 17.624], [9.348, 0.095, 22.389], [1.462, 7.54, 17.638], [7.594, 6.752, 21.892], [5.995, 3.826, 14.037], [2.627, 5.477, 20.212], [2.261, 2.624, 16.829], [5.071, 3.711, 15.956], [9.678, 5.388, 13.38], [2.549, 9.904, 16.566], [5.325, 7.452, 16.5], [4.44, 5.717, 16.164], [10.482, 3.564, 13.896], [1.15, 3.917, 15.595], [3.154, 2.159, 12.321], [5.931, 5.736, 14.702], [8.962, 2.309, 14.647], [5.623, 9.189, 17.794], [8.886, 0.37, 15.665], [8.254, 5.537, 11.506], [4.381, 4.975, 9.866], [7.353, 6.849, 15.876], [1.381, 7.384, 15.696], [0.516, 6.358, 12.126], [10.363, 8.836, 15.855], [5.204, 1.999, 13.261], [4.58, 0.622, 18.088], [9.975, 9.603, 13.347]]}, "structure_after_r2SCAN": {"cell_angstrom": [10.5, 10.5, 29.0], "elements": "O O Si Si Si Si O Si O O O Si O O O O O O O O Si Si Si Si O O O O O O O Si O O O O O O Si O Si O O O Si Si Si Si O O Si Si Si O O O Si O O O O O O Si Si Si O O O O O O Hf O O O Hf O Hf O O Hf Hf O Hf O O O O Hf O Hf Hf O O O O O O O O O O O O O O O O Hf O O Hf Hf O Hf O O O O Hf Hf Hf O Hf Hf Hf Hf O O O O O O Hf O O O O Hf Hf O O Hf O O O Zr O O Zr O Zr Lu O Zr Lu O O O Zr Zr O O O O O", "tags": "01000011111001110101001001000010001001101101101111101111101100010011000011211122222122212221112211222121211111121222211212121221121122211211212111111111111111111111111", "positions_angstrom": [[1.488, 1.186, 6.88], [3.96, 0.715, 10.451], [5.208, 3.607, 6.224], [2.001, 6.512, 8.445], [0.108, 1.765, 7.575], [2.524, 10.424, 6.654], [1.752, 3.034, 11.048], [9.689, 0.002, 12.052], [3.19, 0.047, 13.368], [2.953, 7.985, 14.32], [7.039, 1.866, 14.996], [10.142, 4.735, 7.875], [2.964, 9.984, 8.173], [7.882, 7.515, 9.985], [4.67, 8.652, 12.326], [4.708, 2.819, 18.514], [0.076, 7.246, 5.081], [0.862, 0.598, 14.784], [6.92, 10.474, 6.093], [8.657, 6.468, 14.108], [5.449, 0.636, 6.427], [6.545, 5.991, 6.366], [4.52, 5.37, 11.421], [3.738, 6.014, 6.089], [5.057, 3.62, 7.841], [6.804, 3.937, 9.897], [7.717, 6.801, 5.61], [5.443, 2.107, 5.747], [2.614, 6.814, 5.257], [1.752, 9.341, 5.723], [2.101, 7.134, 9.885], [5.653, 4.68, 8.904], [9.348, 0.839, 7.065], [1.266, 7.563, 7.449], [6.509, 9.643, 10.69], [9.539, 5.99, 7.054], [3.376, 6.123, 7.674], [4.754, 4.083, 12.353], [8.366, 4.164, 10.345], [9.103, 8.836, 6.196], [6.201, 9.11, 12.252], [0.227, 1.799, 9.16], [10.342, 3.314, 7.094], [9.443, 3.141, 11.016], [5.97, 0.877, 14.19], [9.23, 7.217, 6.01], [3.225, 8.956, 13.047], [10.266, 9.897, 14.747], [7.308, 7.93, 12.452], [9.035, 4.588, 8.985], [0.394, 2.293, 10.717], [4.172, 0.146, 9.052], [1.91, 6.971, 11.495], [6.499, 10.018, 13.549], [5.86, 6.268, 11.289], [2.086, 8.512, 11.973], [7.369, 6.772, 11.334], [7.96, 9.428, 8.29], [0.453, 0.891, 11.546], [9.119, 9.777, 10.701], [6.523, 4.466, 5.798], [3.907, 4.44, 5.661], [3.986, 0.092, 5.907], [7.885, 9.146, 9.889], [1.427, 7.761, 5.832], [8.323, 10.082, 6.863], [4.925, 0.764, 15.406], [3.23, 6.133, 11.962], [5.176, 6.732, 5.899], [1.083, 5.178, 8.485], [6.45, 5.825, 8.017], [5.37, 0.556, 8.046], [9.55, 3.91, 18.014], [7.506, 2.516, 18.063], [7.984, 3.82, 21.859], [2.734, 5.32, 15.409], [2.801, 0.878, 15.356], [7.918, 8.315, 16.472], [7.985, 7.601, 23.238], [0.989, 6.354, 21.656], [4.484, 3.825, 21.868], [6.235, 4.936, 22.142], [4.482, 7.604, 23.243], [6.48, 7.554, 19.24], [6.235, -0.308, 22.15], [0.984, 3.824, 21.868], [9.734, 1.055, 23.63], [9.883, 3.001, 16.164], [2.733, 1.06, 23.638], [4.484, 2.356, 23.262], [6.234, 1.057, 23.628], [2.809, 3.898, 18.447], [8.071, 6.346, 19.501], [1.0, 4.359, 17.625], [2.734, 8.752, 23.674], [2.734, 3.504, 23.681], [2.684, 2.62, 14.166], [4.119, 8.114, 18.755], [9.731, 3.5, 23.68], [0.987, 9.078, 21.858], [4.477, 1.106, 21.675], [9.332, 7.755, 18.831], [2.733, 6.309, 23.621], [4.27, 5.29, 17.828], [7.983, 1.102, 21.673], [8.115, 3.79, 13.667], [8.714, 1.042, 12.775], [7.827, -0.222, 18.092], [6.299, 5.159, 20.027], [5.85, 2.075, 17.04], [9.89, 2.24, 19.099], [4.472, 6.354, 21.657], [8.046, 1.118, 19.537], [0.986, 7.602, 23.243], [6.236, 8.748, 23.67], [2.734, -0.302, 22.156], [7.984, 9.075, 21.852], [9.645, -0.069, 20.084], [8.2, 5.453, 17.412], [4.483, 9.079, 21.858], [2.448, 8.95, 18.122], [0.984, 2.355, 23.262], [4.313, 1.149, 19.596], [9.736, 6.305, 23.61], [0.863, 0.98, 19.584], [9.734, 4.936, 22.142], [2.734, 4.942, 22.147], [4.72, 6.33, 19.557], [6.198, 0.375, 20.1], [6.237, 3.502, 23.68], [0.335, 5.555, 14.988], [2.719, -0.217, 19.869], [6.232, 6.308, 23.608], [0.986, 1.107, 21.675], [7.984, 2.353, 23.258], [2.444, 2.298, 19.592], [9.443, 4.872, 19.825], [9.733, 8.745, 23.668], [0.714, 10.138, 18.055], [9.398, 9.188, 17.558], [9.736, -0.308, 22.151], [1.759, 7.262, 17.38], [7.983, 6.348, 21.654], [6.162, 3.684, 13.878], [2.994, 5.114, 20.001], [2.494, 2.4, 16.693], [5.315, 3.626, 15.776], [9.806, 5.154, 13.25], [2.932, 9.706, 16.457], [5.642, 7.229, 16.37], [4.61, 5.603, 15.895], [10.643, 3.315, 13.724], [1.34, 3.69, 15.427], [3.31, 2.09, 12.228], [6.088, 5.61, 14.424], [9.137, 2.076, 14.502], [6.028, 8.91, 17.73], [9.035, 0.146, 15.468], [8.326, 5.429, 11.443], [4.376, 4.966, 9.846], [7.596, 6.558, 15.749], [1.534, 7.1, 15.475], [0.594, 6.244, 12.044], [10.578, 8.606, 15.683], [5.438, 1.86, 13.036], [5.017, 0.39, 17.874], [10.109, 9.41, 13.191]]}, "run_times": ["melt and quench of 2 cells with the learned potential PET-MAD, 64 runs (167 atoms): 2,313 to 8,141 s each on 4 vCPUs (AMD EPYC, Intel Xeon).", "r²SCAN relaxation, 128 runs (167 atoms): 123 to 738 s each on 16 vCPUs (AMD EPYC, Intel Xeon).", "HSE06 single point, 4 runs (167 atoms): 659 to 696 s each on 16 vCPUs (AMD EPYC)."]}